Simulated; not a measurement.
{"kind": "a ferroelectric domain wall in a random alloy", "material": "LiNb₀.₁₃₆Ta₀.₈₆₄O₃", "phase": "the lithium niobate structure (R3c, on hexagonal axes), whose non-polar parent is R-3c", "condition": "on its own relaxed lattice", "wall": "180° wall on (11-20), the Y wall", "method": "Plane-wave PAW DFT at 0 K, with no applied field and no zero-point energy, in the DFT code, whose builds are named with the runs below. The main method is r²SCAN+rVV10, on whose forces the structures were relaxed. The periodic cell has 220 sites and two walls, and is 28 Å long. It holds one random arrangement (number 1), with the guests spread evenly over the planes, and its lattice is the single domain's, relaxed in the host's shape. The wall's energy is the mean of four walls, from two cells in which the domains have changed places, so that the alloy's local preference for either domain cancels. One wall was then put at four places, 2.6 Å apart, which climbing elastic bands join. The learned potential PET-MAD proposed starts and steps. It relaxed 6 shaken copies of each single domain, 11 of each place of the wall and several starting paths for each band, and DFT tried the lowest. A copy of a single domain in which a row had reversed wasn't counted, though in a rich alloy one can be lower. The values in r²SCAN, PBEsol, LDA and HSE06 are single points on the main method's structures, stretched as each one's lattice of the pure host is, which tend to agree better than separate relaxations would. In a rich alloy the pure host's stretch leaves the other methods under stress. The DFT code's energies are on a shifted 2×2×1 k-mesh, at a cutoff of 540 eV (510 in HSE06). Its search for lower electronic states was on for each of those points, which were closed shells, without spin.", "numerical_checks": "One arrangement in a small cell is only a sample. Along one series of AlScN the wall's energy strayed from a smooth trend by up to about 20%. Barriers hold only for the cell that is named, since in AlN eight lone defects' effects on one changed by 100% of their mean size, on average, in a cell of twice the area.", "series": ["The 180° wall on (11-20), the Y wall, in LiNbO₃ alloyed with Ta, in arrangement 1, changing the share of its Nb that is replaced", "The 180° wall on (11-20), the Y wall, in LiNbO₃ with about 88% of its Nb replaced, in arrangement 1, changing the guests"], "lab_check": "No measured barrier or binding energy was found, nor any directly measured wall energy, so those are unchecked. The main method met all three marks on walls' structure, which were set beforehand. Across LiNbO₃'s Y wall Nb's shift changes by 55.5 pm, against an imaged 55 (1% more), and goes from −90% to +90% in 4.8 Å, against 2.6 to 5.2 (arXiv:1807.06525). The Y wall is 11% lower than the X wall, and is the one that real domains favour (as quoted in arXiv:1611.02059).", "wall_energy_mJ_per_m2": {"r²SCAN+rVV10": 91, "r²SCAN": 89, "PBEsol": 74, "LDA": 70, "HSE06": 83}, "mean_barrier_of_the_three_steps_in_both_directions_mJ_per_m2": {"r²SCAN+rVV10": 28, "r²SCAN": 25, "PBEsol": 23, "LDA": 27, "HSE06": 22}, "agreement": "The methods agree on the sign of the wall's energy, and span 23% of the largest value. The methods agree on the sign of the mean barrier to one step of the wall, and span 21% of the largest value.", "frame": "The wall lies in the xy plane, with the domain A above it and B below, and a step moves it upwards, so that B grows. From the non-polar parent, A's cations are shifted against its anions towards +x, and B's towards −x, and at a 90° wall both towards +z as well. A row is a line of atoms along x.", "steps": [{"band": 1, "cations_in_the_rows_that_reverse": {"Li": 4, "Ta": 4}, "barrier_upwards_and_downwards_eV": {"r²SCAN+rVV10": [0.13, 0.153], "r²SCAN": [0.117, 0.141], "PBEsol": [0.11, 0.128], "LDA": [0.131, 0.145], "HSE06": [0.101, 0.128]}}, {"band": 2, "cations_in_the_rows_that_reverse": {"Li": 4, "Ta": 4}, "barrier_upwards_and_downwards_eV": {"r²SCAN+rVV10": [0.143, 0.127], "r²SCAN": [0.13, 0.114], "PBEsol": [0.119, 0.106], "LDA": [0.136, 0.127], "HSE06": [0.117, 0.097]}}, {"band": 3, "cations_in_the_rows_that_reverse": {"Li": 4, "Nb": 1, "Ta": 3}, "barrier_upwards_and_downwards_eV": {"r²SCAN+rVV10": [0.152, 0.141], "r²SCAN": [0.14, 0.128], "PBEsol": [0.125, 0.115], "LDA": [0.139, 0.133], "HSE06": [0.128, 0.114]}}], "in_r²SCAN+rVV10": {"lattice_Å": {"a": 5.116, "c": 13.774}, "shift_between_the_domains_as_a_share_of_the_pure_host's": 0.835, "wall's_area_in_the_cell_Å2": 81.4, "pure_host's_wall_energy_mJ_per_m2": 174, "bonds_and_charges": {"about": "An ion's neighbours are the counter-ions within 1.27 times the mean of its three shortest bonds.", "in_a_single_domain": {"O": {"least_and_most_Bader_charge": [-1.32, -1.26]}, "Li": {"ions_by_number_of_neighbours": {"6": 44}, "shortest_mean_longest_bond_Å": [2.005, 2.142, 2.282], "least_and_most_Bader_charge": [0.9, 0.9]}, "Ta": {"ions_by_number_of_neighbours": {"6": 38}, "shortest_mean_longest_bond_Å": [1.891, 1.99, 2.093], "least_and_most_Bader_charge": [3.04, 3.05]}, "Nb": {"ions_by_number_of_neighbours": {"6": 6}, "shortest_mean_longest_bond_Å": [1.883, 1.995, 2.11], "least_and_most_Bader_charge": [2.89, 2.9]}}, "within_2.9_Å_of_the_walls": {"O": {"least_and_most_Bader_charge": [-1.36, -1.26]}, "Li": {"ions_by_number_of_neighbours": {"6": 16}, "shortest_mean_longest_bond_Å": [1.985, 2.159, 2.439], "least_and_most_Bader_charge": [0.9, 0.9]}, "Ta": {"ions_by_number_of_neighbours": {"6": 15}, "shortest_mean_longest_bond_Å": [1.919, 1.983, 2.054], "least_and_most_Bader_charge": [3.06, 3.06]}, "Nb": {"ions_by_number_of_neighbours": {"6": 1}, "shortest_mean_longest_bond_Å": [1.914, 1.987, 2.057], "least_and_most_Bader_charge": [2.92, 2.92]}}}}, "gap_on_the_k-mesh,_which_misses_Γ,_in_a_single_domain_and_with_the_walls_eV": {"r²SCAN+rVV10": [4.24, 4.01], "HSE06": [5.28, 5.04]}, "structure_in_r²SCAN+rVV10": {"about": "The atoms within 2.9 Å of the plane where the domains were joined, in Å.", "cell": [[9.183, 2.954, 0.0], [-9.183, 5.908, 0.0], [4.592, 1.477, 28.144]], "atoms": ["O -1.248 5.677 -2.834", "O 3.345 2.720 -2.833", "O -3.547 7.171 -2.272", "O 1.025 7.527 -2.218", "O 1.046 4.219 -2.267", "O 5.615 4.569 -2.218", "O -3.555 4.324 -1.936", "O 1.031 1.371 -1.934", "Li -6.487 5.867 -1.311", "Li 0.421 5.859 -1.314", "Ta -0.254 -0.051 -1.277", "Ta -2.553 5.848 -1.275", "Li -1.900 2.911 -1.294", "Li 5.005 2.904 -1.305", "Ta -4.848 2.904 -1.275", "Ta 2.041 2.899 -1.290", "O -1.264 7.282 -0.648", "O 3.331 4.328 -0.645", "O -1.352 4.549 -0.308", "O -5.950 4.207 -0.342", "O 3.236 1.592 -0.305", "O -1.360 1.247 -0.341", "O -8.227 5.653 0.306", "O -3.631 5.999 0.338", "O -3.631 2.703 0.300", "O 0.964 3.047 0.335", "O 0.866 5.876 0.643", "O 5.452 2.922 0.644", "Li -0.822 7.294 1.307", "Li -3.091 4.334 1.306", "Ta 4.444 1.391 1.275", "Ta 2.156 7.302 1.271", "Li 3.776 4.336 1.305", "Li 1.500 1.384 1.293", "Ta -0.141 4.339 1.273", "Ta 6.747 4.345 1.282", "O -6.025 5.875 1.932", "O -1.428 2.923 1.929", "O 3.156 5.985 2.267", "O -1.422 5.629 2.214", "O 7.741 3.029 2.264", "O 3.166 2.675 2.217", "O 0.854 7.474 2.834", "O 5.445 4.527 2.833"]}, "run_times": ["r²SCAN+rVV10 relaxation of the unit cell, with starts or steps proposed by the learned potential PET-MAD, and its Berry phases (10 atoms): 77 s on 8 vCPUs (AMD EPYC).", "r²SCAN+rVV10 relaxations and elastic bands of a clean wall in the DFT code, with starts or steps proposed by the learned potential PET-MAD (110 atoms): 1,343 s on 8 vCPUs (AMD EPYC).", "r²SCAN+rVV10 single points, with a search for lower electronic states, 2 runs (110 to 220 atoms): 279 to 2,071 s each on 16 vCPUs (AMD EPYC).", "r²SCAN+rVV10 relaxations of the alloy's two single domains, in the DFT code, with starts or steps proposed by the learned potential PET-MAD (220 atoms): 556 s on 16 vCPUs (AMD EPYC).", "r²SCAN+rVV10 relaxations of the alloy with the wall at one place, in the DFT code, with starts or steps proposed by the learned potential PET-MAD, 5 runs (220 atoms): 449 to 1,048 s each on 16 vCPUs (AMD EPYC, Intel Xeon).", "r²SCAN+rVV10 elastic bands of one step of the wall, in the DFT code, with starts or steps proposed by the learned potential PET-MAD, 3 runs (220 atoms): 1,684 to 4,297 s each on 16 vCPUs (AMD EPYC, Intel Xeon).", "r²SCAN relaxation of the unit cell, with starts or steps proposed by the learned potential PET-MAD, and its Berry phases (10 atoms): 94 s on 8 vCPUs (AMD EPYC).", "r²SCAN single points, with a search for lower electronic states (220 atoms): 2,983 s on 16 vCPUs (Intel Xeon 6975P-C).", "PBEsol relaxation of the unit cell, with starts or steps proposed by the learned potential PET-MAD, and its Berry phases (10 atoms): 50 s on 8 vCPUs (AMD EPYC).", "PBEsol single points, with a search for lower electronic states (220 atoms): 799 s on 16 vCPUs (Intel Xeon).", "LDA relaxation of the unit cell, with starts or steps proposed by the learned potential PET-MAD, and its Berry phases (10 atoms): 43 s on 8 vCPUs (AMD EPYC).", "LDA single points, with a search for lower electronic states (220 atoms): 866 s on 16 vCPUs (Intel Xeon).", "HSE06 relaxation of the unit cell, with starts or steps proposed by the learned potential PET-MAD (10 atoms): 138 s on 8 vCPUs (AMD EPYC).", "HSE06 single points, with a search for lower electronic states (220 atoms): 232 s on one H100."]}